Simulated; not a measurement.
{"formula": "BaMoO4", "space_group": "I4_1/a", "property": "relaxed structure and ground state", "method": {"name": "revPBE", "program": "dft", "in_general": "The crystal is relaxed with density functional theory in a plane-wave PAW code, using revPBE, a GGA functional, with spin. DFT starts from a learned potential's guess (PET-MAD or PET-OMat) where that lies near the starting structure, and from the starting structure too where the guess goes far. A few collinear magnetic orders are tried wherever a moment survives, and the relaxation keeps the starting symmetry unless such an order lowers it. All this is at 0 K, for perfectly ordered crystals, without zero-point energy, spin–orbit coupling, a Hubbard U or long-range dispersion forces."}, "structure": {"origin_choice": 2, "cell": {"a": 5.721, "c": 13.161}, "sites": [["Ba", "4a", 0, 0.25, 0.125], ["Mo", "4b", 0, 0.25, 0.625], ["O", "16f", 0.1134, 0.0163, 0.7004]], "relaxed_in": "revPBE", "starting_structure": "a measured one from the Crystallography Open Database", "before_relaxation": {"space_group": "I4_1/a", "origin_choice": 2, "cell": {"a": 5.585, "c": 12.829}, "sites": [["Ba", "4a", 0, 0.25, 0.125], ["Mo", "4b", 0, 0.25, 0.625], ["O", "16f", 0.1146, 0.0217, 0.7]]}}, "values": {"volume_Å3_per_atom": 17.95, "density_g_per_cm3": 4.58, "formation_energy_eV_per_atom": -2.469, "band_gap_eV": 4.04, "least_direct_gap_eV": 4.04, "magnetic_order": "none"}, "measured": ["Measured at 298 K: a = 5.585 Å and c = 12.829 Å (Nogueira et al., Journal of Applied Crystallography, 2013; COD 2300459). The relaxed volume is 7.6% larger. In the measured cell, the relaxed fractional coordinates put every atom within 0.04 Å of its measured place."], "notes_on_the_results": {"notes": ["Relaxed BaMoO₄: space group I4_1/a, 12 atoms in the primitive cell, 17.95 Å³ per atom, 4.58 g/cm³", "Neighbours: Ba has 8 O (4 at 2.83 and 4 at 2.86 Å) [BaO₈ triangular dodecahedron]. Mo has 4 O at 1.79 Å [MoO₄ tetrahedron]. O has 1 Mo at 1.79 Å and 2 Ba at 2.83 and 2.86 Å.", "Formation energy: −2.469 eV per atom, from bcc Ba (space group Im-3m), bcc Mo (space group Im-3m) and O₂ molecules.", "Magnetism: no moments survive from a start with parallel spins.", "Band gap (revPBE): 4.04 eV, direct, at Γ."]}, "run_times": {"this_calculation": ["revPBE single point, 2 runs (12 atoms): 7 s (4×4×4 k-mesh, spin-polarised) and 11 s (200 k-points) on 4 vCPUs (Intel Xeon).", "revPBE relaxation (12 atoms, 4×4×4 k-mesh, 7 steps): 15 s on 4 vCPUs (Intel Xeon).", "revPBE single point with band energies, 2 runs (12 atoms, 4×4×4 k-mesh): 3 s (bands at 3 k-points) and 7 s (bands at 62 k-points) on 4 vCPUs (Intel Xeon).", "Together these used 2.9 vCPU-minutes."]}}